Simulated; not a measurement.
{"subject": "A step of wet etching: the Ge–Ge bond of GeH(GeH₃)(OH)–GeH₃, attacked in water by HF₂⁻, with 3 further water molecules", "context": "The cluster is a free molecule that stands for one site of germanium, with no lattice to hold it. The etchant is met in buffered and dilute HF. Clusters and etchants are crossed systematically, so this needn't be a workable etch, and one step's rate isn't a film's etch rate.", "cluster_smiles": "[OH][GeH:1]([GeH3])[GeH3:2]", "etchant_smiles": "[F-:3].F", "numbered_atoms": "1 is the centre, 2 leaves it, and 3 or an atom like it attacks. Protons on N, O, S and halogens are free to move, so the names are of the starting forms.", "total_charge": -1, "method": {"search": "A learned potential (OrbMol-v2), with a correction for the solvent that we fitted to DFT, searched at random for the complexes, intermediates and saddles, with protons passing directly or by way of the other molecules. It kept only paths on which the named etchant breaks the named bond, though a water may bind the centre too, and which leave the cluster's other bonds whole. So an attack by another of the molecules, on another bond or on a capping group may be faster. Most of that search ran on a quicker network that we taught to copy the potential, which then refined the lowest. All structures are closed shells, so no path by way of radicals, or of the solid's own electrons and holes, was searched.", "structures_and_vibrations": "B3LYP-D4 in PySCF, in a C-PCM continuum of water with SMD's radii (but at least 2 Å for metals), then converged the lowest candidates, followed each saddle downhill to both its ends by relaxations in short steps, and gave the vibrations, by differences of its forces. Its basis is def2-SVP on H to F, and def2-TZVP on heavier atoms without the main groups' f functions, with diffuse functions on N, chalcogens and halogens. Every structure, vibration and energy here is from DFT or beyond. ", "energies": "Final energies are single points by PySCF, in the def2-TZVPD basis with density fitting, in SMD's continuum of water at 25 °C, with SMD18's radii for Br and I and at least 2 Å for each metal. Elements past Kr have def2's scalar-relativistic core potentials, and there is no other relativity, no spin–orbit coupling and no counterpoise correction. The second continuum is C-PCM, with 1.2 times the van der Waals radii (1.32 Å for H, and at least 2.4 Å for metals) and no surface tensions. The values in a vacuum are on the same structures. There most ions with two or more negative charges don't bind their last electrons, which only the basis holds in. CCSD(T) is a composite estimate of its basis limit in a vacuum, with ωB97M-V's solvation energy added: Hartree–Fock in quadruple zeta, MP2's correlation extrapolated from triple and quadruple zeta (both by PySCF), and Psi4's DLPNO-CCSD(T) less its local MP2 in triple zeta, with its normal cut-offs, but for a tight one on pairs and looser ones on triples. The bases are jun-cc-pV(n+d)Z for H, B to F and Al to Cl, cc-pwCVnZ for the d block, and aug-cc-pwCVnZ less its highest diffuse shell for the heavier p block, with core potentials from Cu on. The d block's outer cores and the heavier p block's d shells are correlated, and other cores are frozen. On 14 small reactions of ours, the local approximation was 0.014 eV (0.6% of their mean size) from canonical CCSD(T) on average, and at most 0.04 eV (3%), and bound every complex a little too weakly.", "charges_and_bond_orders": "Charges, Wiberg's bond orders (both in intrinsic atomic orbitals) and frontier levels are ωB97M-V's in SMD. Atoms are numbered by their lines in that point's own structure, and angles are in degrees.", "free_energies": "A free energy adds to each method's energy the zero-point and thermal terms of a rigid rotor and harmonic oscillator, with Grimme's free-rotor entropy for soft modes, at 1 mol/L. Each state is the lowest arrangement that was found for it, with no symmetry number or entropy of conformers, so values are for one bond. Changes of conformer and of hydrogen bonds, the moves of protons away from an intermediate's centre or within the reactants' and products' complexes, and a metal's uptake of water are all taken to be fast.", "barriers_and_rates": "The barrier is the largest rise in free energy along the path, from the separate reactants, their complex, or any intermediate that is reached before that rise's top. B3LYP-D4, with estimated thermal terms, judges which minima off the path are so reached. But where such a minimum seemed deep enough to raise the barrier, and its way in lay within about 30 kJ/mol of that top, ωB97M-V at 25 °C settles it for all methods. Every method's barrier is along the path that is lowest by ωB97M-V, which needn't be its own lowest. Rates are Eyring's, with no tunnelling or recrossing. The continuum is that of pure water at 25 °C at every temperature, which is a rough stand-in for a hot or concentrated bath, and its own entropy is counted in the energy. Bringing molecules together costs a gas's entropy here, so a barrier from the separate reactants probably grows too fast with temperature, by roughly 15 kJ/mol in 100 K, and these rates give no reliable activation energy."}, "known_errors": "These calculations missed their check against measurements, in every method. On 31 measured rates of molecules in water, ωB97M-V's barriers are 13 kJ/mol (17%) off on average, which is over a hundredfold in rate. It orders 49 of 53 clearly different pairs of molecules' rates rightly, but its differences are about as far off as the measured ones are large. Against 19 etch rates of Si, Ge and their compounds, each taken as one site's barrier, it's 27 kJ/mol (30%) off, and orders only 16 of 21 clear pairs rightly, so it doesn't predict selectivities. Its 22 activation energies are 30 kJ/mol (51%) too low on average. No molecule tested an oxidation, fluoride's attack on Si, or any bond of Si or Ge but Si–O, and nothing tested HfO₂, ZrO₂, a low-k film or any III–V compound but AlN. For bonds of Ge, ωB97M-V rightly makes SiGe slower than Si in TMAH, but with a barrier 40 kJ/mol (46%) too high. That of Ge in H₂O₂ is 57 (83%) too high, which wrongly makes it slower than Si there, though it really etches far faster. In our own tests, three new searches in place of the one, with an earlier and less thorough way of following them up, moved 102 barriers by 4 kJ/mol (6%) on average, 13 of them by over 10, and by at most 26. Converging and vibrating the structures again in a triple-zeta basis on every atom moved 21 smaller cases' barriers by 1.2 kJ/mol (1.4%) on average, and by at most 4. The forces leave out the grid's response. Adding it, on a finer grid, moved 34 structures' free energies by 0.3 kJ/mol on average (0.4% of a typical barrier), and by at most 3.", "separate_reactants": {"about": "The zero of every level is the cluster alone at 1 mol/L, and the etchant together with its waters at 1 mol/L, each in the continuum. The etchant's waters are arranged as in a further search, for forms with fewer hydrogen bonds, whose softer vibrations lower the free energy. ", "cluster": {"centre": "Ge2", "centre's_charge": 0.59, "centre's_neighbours": [{"atoms": "Ge2–Ge4", "group": "GeH₃, which leaves", "length_ang": 2.443, "bond_order": 0.96, "charge": 0.25}, {"atoms": "Ge2–O1", "group": "OH", "length_ang": 1.845, "bond_order": 0.73, "charge": -0.89, "hydrogen_bonds_accepted": 0, "angle_from_the_leaving_atom": 108}, {"atoms": "Ge2–Ge3", "group": "GeH₃", "length_ang": 2.444, "bond_order": 0.96, "charge": 0.25, "angle_from_the_leaving_atom": 114}, {"atoms": "Ge2–H6", "group": "H", "length_ang": 1.544, "bond_order": 0.95, "charge": -0.09, "angle_from_the_leaving_atom": 112}], "highest_filled_eV": -9.004, "lowest_empty_eV": 1.026}, "etchant_with_its_waters": {"molecules": "HF₂⁻ + 3 H₂O", "highest_filled_eV": -11.33, "imaginary_modes_counted_as_real_per_cm": ["52i"]}}, "mechanism": "direct: no adduct of the new group was found to lie on the path", "lowest_path_found": [{"point": "the reactants' complex", "molecules": "Ge₃H₈O + HF₂⁻ + 3 H₂O", "free_energy_at_25_C_kJ_per_mol": {"ωB97M-V": 31.3, "PBE0-D3(BJ)": 28.2, "r²SCAN-D4": 22.7, "LC-ωPBE-D3(BJ)": 35.1, "ωB97M-V in C-PCM": 30.0}, "energy_without_thermal_terms_by_ωB97M-V_kJ_per_mol": -44.9, "centre": "Ge2", "centre's_charge": 0.58, "centre's_neighbours": [{"atoms": "Ge2–Ge4", "group": "GeH₃, which leaves", "length_ang": 2.44, "bond_order": 0.97, "charge": 0.26}, {"atoms": "Ge2–O1", "group": "OH", "length_ang": 1.839, "bond_order": 0.73, "charge": -0.86, "hydrogen_bonds_accepted": 1, "angle_from_the_leaving_atom": 108}, {"atoms": "Ge2–Ge3", "group": "GeH₃", "length_ang": 2.444, "bond_order": 0.96, "charge": 0.24, "angle_from_the_leaving_atom": 114}, {"atoms": "Ge2–H11", "group": "H", "length_ang": 1.546, "bond_order": 0.94, "charge": -0.09, "angle_from_the_leaving_atom": 112}]}, {"point": "saddle 1", "what": "Between the two ends of its descents, Ge2–F5 forms and Ge2–Ge4 breaks.", "unstable_mode_per_cm": "50i", "that_mode_mostly_changes": ["Ge2–Ge4"], "free_energy_at_25_C_kJ_per_mol": {"ωB97M-V": 127.5, "PBE0-D3(BJ)": 126.5, "r²SCAN-D4": 118.2, "LC-ωPBE-D3(BJ)": 146.6, "ωB97M-V in C-PCM": 118.9}, "energy_without_thermal_terms_by_ωB97M-V_kJ_per_mol": 53.0, "centre": "Ge2", "centre's_charge": 1.0, "centre's_neighbours": [{"atoms": "Ge2–Ge4", "group": "GeH₃, which leaves", "length_ang": 3.165, "bond_order": 0.24, "charge": -0.32}, {"atoms": "Ge2–O1", "group": "OH", "length_ang": 1.817, "bond_order": 0.75, "charge": -0.84, "hydrogen_bonds_accepted": 1, "angle_from_the_leaving_atom": 93}, {"atoms": "Ge2–Ge3", "group": "GeH₃", "length_ang": 2.43, "bond_order": 0.94, "charge": 0.28, "angle_from_the_leaving_atom": 84}, {"atoms": "Ge2–F5", "group": "F", "length_ang": 1.864, "bond_order": 0.5, "charge": -0.65, "hydrogen_bonds_accepted": 0, "angle_from_the_leaving_atom": 166}, {"atoms": "Ge2–H11", "group": "H", "length_ang": 1.533, "bond_order": 0.91, "charge": -0.09, "angle_from_the_leaving_atom": 71}]}, {"point": "intermediate 1", "what": "an intermediate with the bond broken and a new group on the centre", "molecules": "Ge₂H₅OF + GeH₃⁻ + HF + 3 H₂O", "free_energy_at_25_C_kJ_per_mol": {"ωB97M-V": 121.6, "PBE0-D3(BJ)": 122.8, "r²SCAN-D4": 114.9, "LC-ωPBE-D3(BJ)": 140.6, "ωB97M-V in C-PCM": 114.8}, "energy_without_thermal_terms_by_ωB97M-V_kJ_per_mol": 54.4, "centre": "Ge2", "centre's_charge": 1.08, "centre's_neighbours": [{"atoms": "Ge2–Ge4", "group": "GeH₃, which leaves", "length_ang": 3.926, "bond_order": 0, "charge": -0.4}, {"atoms": "Ge2–O1", "group": "OH", "length_ang": 1.803, "bond_order": 0.78, "charge": -0.85, "hydrogen_bonds_accepted": 1, "angle_from_the_leaving_atom": 108}, {"atoms": "Ge2–Ge3", "group": "GeH₃", "length_ang": 2.44, "bond_order": 0.94, "charge": 0.27, "angle_from_the_leaving_atom": 78}, {"atoms": "Ge2–F5", "group": "F", "length_ang": 1.817, "bond_order": 0.57, "charge": -0.61, "hydrogen_bonds_accepted": 0, "angle_from_the_leaving_atom": 147}, {"atoms": "Ge2–H11", "group": "H", "length_ang": 1.533, "bond_order": 0.91, "charge": -0.09, "angle_from_the_leaving_atom": 55}]}, {"point": "saddle 2", "what": "Between the two ends of its descents, H18 moves from O7 to Ge4 and H19 moves from F6 to O7.", "unstable_mode_per_cm": "1153i", "that_mode_mostly_changes": ["O7–H18", "Ge4–H18"], "free_energy_at_25_C_kJ_per_mol": {"ωB97M-V": 134.4, "PBE0-D3(BJ)": 131.1, "r²SCAN-D4": 116.3, "LC-ωPBE-D3(BJ)": 145.9, "ωB97M-V in C-PCM": 125.4}, "energy_without_thermal_terms_by_ωB97M-V_kJ_per_mol": 73.7, "centre": "Ge2", "centre's_charge": 1.08, "centre's_neighbours": [{"atoms": "Ge2–Ge4", "group": "GeH₃, which leaves", "length_ang": 4.009, "bond_order": 0, "charge": -0.14}, {"atoms": "Ge2–O1", "group": "OH", "length_ang": 1.792, "bond_order": 0.8, "charge": -0.86, "hydrogen_bonds_accepted": 1, "angle_from_the_leaving_atom": 73}, {"atoms": "Ge2–Ge3", "group": "GeH₃", "length_ang": 2.442, "bond_order": 0.94, "charge": 0.27, "angle_from_the_leaving_atom": 79}, {"atoms": "Ge2–F5", "group": "F", "length_ang": 1.82, "bond_order": 0.57, "charge": -0.62, "hydrogen_bonds_accepted": 0, "angle_from_the_leaving_atom": 174}, {"atoms": "Ge2–H11", "group": "H", "length_ang": 1.535, "bond_order": 0.92, "charge": -0.1, "angle_from_the_leaving_atom": 79}], "other_changing_bonds": [{"atoms": "Ge4–H18", "length_ang": 1.884, "bond_order": 0.52}, {"atoms": "F6–H19", "length_ang": 1.405, "bond_order": 0.22}, {"atoms": "O7–H18", "length_ang": 1.227, "bond_order": 0.41}, {"atoms": "O7–H19", "length_ang": 1.046, "bond_order": 0.62}]}, {"point": "the products' complex", "molecules": "Ge₂H₅OF₂⁻ + GeH₄ + 3 H₂O", "free_energy_at_25_C_kJ_per_mol": {"ωB97M-V": 6.7, "PBE0-D3(BJ)": 27.6, "r²SCAN-D4": 10.2, "LC-ωPBE-D3(BJ)": 17.4, "ωB97M-V in C-PCM": 10.2}, "energy_without_thermal_terms_by_ωB97M-V_kJ_per_mol": -56.3, "centre": "Ge2", "centre's_charge": 1.11, "centre's_neighbours": [{"atoms": "Ge2–Ge4", "group": "GeH₄, which leaves", "length_ang": 4.974, "bond_order": 0, "charge": 0.39}, {"atoms": "Ge2–O1", "group": "OH", "length_ang": 1.838, "bond_order": 0.69, "charge": -0.85, "hydrogen_bonds_accepted": 1}, {"atoms": "Ge2–Ge3", "group": "GeH₃", "length_ang": 2.434, "bond_order": 0.93, "charge": 0.23}, {"atoms": "Ge2–F5", "group": "F", "length_ang": 1.942, "bond_order": 0.41, "charge": -0.65, "hydrogen_bonds_accepted": 1}, {"atoms": "Ge2–F6", "group": "F", "length_ang": 1.989, "bond_order": 0.37, "charge": -0.66, "hydrogen_bonds_accepted": 1}, {"atoms": "Ge2–H11", "group": "H", "length_ang": 1.537, "bond_order": 0.9, "charge": -0.12}]}], "barrier": {"at_25_C_kJ_per_mol": {"ωB97M-V": 134.4, "PBE0-D3(BJ)": 131.1, "r²SCAN-D4": 118.2, "LC-ωPBE-D3(BJ)": 146.6, "ωB97M-V in C-PCM": 125.4}, "range_over_the_methods_kJ_per_mol": 28.4, "that_range_as_percent_of_ωB97M-V's_barrier": 21, "by_ωB97M-V_it_runs": "from the separate reactants to saddle 2", "its_parts_by_ωB97M-V_kJ_per_mol": {"energy_in_a_vacuum": 9.5, "the_continuum": 64.2, "zero_point_energy": -2.2, "thermal_enthalpy": -5.9, "minus_T_times_entropy": 68.8}, "the_same_rise_by_the_structures'_B3LYP-D4_kJ_per_mol": 138.4}, "rates": [{"celsius": 25, "barrier_by_ωB97M-V_kJ_per_mol": 134.4, "log10_of_the_rate_per_second_with_1_mol_per_L_of_etchant": {"ωB97M-V": -10.8, "PBE0-D3(BJ)": -10.2, "r²SCAN-D4": -7.9, "LC-ωPBE-D3(BJ)": -12.9, "ωB97M-V in C-PCM": -9.2}, "log10_of_the_dilute_rate_constant_from_the_separate_reactants_by_ωB97M-V_L_per_mol_s": -10.8}, {"celsius": 80, "barrier_by_ωB97M-V_kJ_per_mol": 146.8, "log10_of_the_rate_per_second_with_1_mol_per_L_of_etchant": {"ωB97M-V": -8.8, "PBE0-D3(BJ)": -8.3, "r²SCAN-D4": -6.5, "LC-ωPBE-D3(BJ)": -10.7, "ωB97M-V in C-PCM": -7.5}}], "another_path": {"mechanism": "associative: the centre takes a new group, and the bond breaks afterwards", "points": ["the reactants' complex", {"point": "held point 1", "what": "No lower saddle was found for this part, in which Ge2–F6 forms. In its place this is the structure relaxed with Ge2–F6 held apart, from which DFT falls to the bonded side when it's let go.", "force_left_on_that_bond_eV_per_ang": 0.1, "free_energy_at_25_C_kJ_per_mol": {"ωB97M-V": 65.7, "PBE0-D3(BJ)": 64.7, "r²SCAN-D4": 62.6, "LC-ωPBE-D3(BJ)": 65.9, "ωB97M-V in C-PCM": 70.4}, "energy_without_thermal_terms_by_ωB97M-V_kJ_per_mol": -5.2, "centre": "Ge2", "centre's_charge": 0.55, "centre's_neighbours": [{"atoms": "Ge2–Ge4", "group": "GeH₃, which leaves", "length_ang": 2.443, "bond_order": 0.96, "charge": 0.26}, {"atoms": "Ge2–O1", "group": "OH", "length_ang": 1.882, "bond_order": 0.65, "charge": -0.79, "hydrogen_bonds_accepted": 1, "angle_from_the_leaving_atom": 106}, {"atoms": "Ge2–Ge3", "group": "GeH₃", "length_ang": 2.441, "bond_order": 0.97, "charge": 0.28, "angle_from_the_leaving_atom": 116}, {"atoms": "Ge2–F6", "group": "F", "length_ang": 3.367, "bond_order": 0, "charge": -0.75, "hydrogen_bonds_accepted": 2, "angle_from_the_leaving_atom": 80}, {"atoms": "Ge2–H11", "group": "H", "length_ang": 1.537, "bond_order": 0.95, "charge": -0.07, "angle_from_the_leaving_atom": 114}]}, {"point": "intermediate 2", "what": "an adduct", "molecules": "Ge₃H₈OF⁻ + HF + 3 H₂O", "free_energy_at_25_C_kJ_per_mol": {"ωB97M-V": 47.0, "PBE0-D3(BJ)": 49.7, "r²SCAN-D4": 42.3, "LC-ωPBE-D3(BJ)": 51.7, "ωB97M-V in C-PCM": 42.5}, "energy_without_thermal_terms_by_ωB97M-V_kJ_per_mol": -22.2, "centre": "Ge2", "centre's_charge": 0.58, "centre's_neighbours": [{"atoms": "Ge2–Ge4", "group": "GeH₃, which leaves", "length_ang": 2.437, "bond_order": 0.96, "charge": 0.26}, {"atoms": "Ge2–O1", "group": "OH", "length_ang": 2.014, "bond_order": 0.47, "charge": -0.81, "hydrogen_bonds_accepted": 1, "angle_from_the_leaving_atom": 97}, {"atoms": "Ge2–Ge3", "group": "GeH₃", "length_ang": 2.435, "bond_order": 0.97, "charge": 0.27, "angle_from_the_leaving_atom": 119}, {"atoms": "Ge2–F6", "group": "F", "length_ang": 2.18, "bond_order": 0.25, "charge": -0.66, "hydrogen_bonds_accepted": 2, "angle_from_the_leaving_atom": 87}, {"atoms": "Ge2–H11", "group": "H", "length_ang": 1.536, "bond_order": 0.94, "charge": -0.09, "angle_from_the_leaving_atom": 119}]}, {"point": "saddle 3", "what": "Between the two ends of its descents, Ge2–Ge4 breaks.", "unstable_mode_per_cm": "34i", "that_mode_mostly_changes": ["Ge2–Ge4"], "free_energy_at_25_C_kJ_per_mol": {"ωB97M-V": 133.0, "PBE0-D3(BJ)": 133.2, "r²SCAN-D4": 124.8, "LC-ωPBE-D3(BJ)": 152.7, "ωB97M-V in C-PCM": 122.3}, "energy_without_thermal_terms_by_ωB97M-V_kJ_per_mol": 61.3, "centre": "Ge2", "centre's_charge": 1.05, "centre's_neighbours": [{"atoms": "Ge2–Ge4", "group": "GeH₃, which leaves", "length_ang": 3.361, "bond_order": 0.15, "charge": -0.37}, {"atoms": "Ge2–O1", "group": "OH", "length_ang": 1.815, "bond_order": 0.74, "charge": -0.85, "hydrogen_bonds_accepted": 1, "angle_from_the_leaving_atom": 102}, {"atoms": "Ge2–Ge3", "group": "GeH₃", "length_ang": 2.436, "bond_order": 0.94, "charge": 0.27, "angle_from_the_leaving_atom": 80}, {"atoms": "Ge2–F5", "group": "F", "length_ang": 1.833, "bond_order": 0.54, "charge": -0.63, "hydrogen_bonds_accepted": 0, "angle_from_the_leaving_atom": 161}, {"atoms": "Ge2–H11", "group": "H", "length_ang": 1.536, "bond_order": 0.9, "charge": -0.09, "angle_from_the_leaving_atom": 65}]}, "intermediate 1", "saddle 2", "the products' complex"], "barrier_at_25_C_kJ_per_mol": {"ωB97M-V": 134.4, "PBE0-D3(BJ)": 133.2, "r²SCAN-D4": 124.8, "LC-ωPBE-D3(BJ)": 152.7, "ωB97M-V in C-PCM": 125.4}}, "other_minima": [{"point": "intermediate 3", "what": "an adduct", "molecules": "Ge₃H₉OF + F⁻ + 3 H₂O", "free_energy_at_25_C_kJ_per_mol": {"ωB97M-V": 34.1, "PBE0-D3(BJ)": 39.9, "r²SCAN-D4": 31.9, "LC-ωPBE-D3(BJ)": 40.6, "ωB97M-V in C-PCM": 31.9}, "energy_without_thermal_terms_by_ωB97M-V_kJ_per_mol": -44.3, "centre": "Ge2", "centre's_charge": 0.6, "centre's_neighbours": [{"atoms": "Ge2–Ge4", "group": "GeH₃, which leaves", "length_ang": 2.436, "bond_order": 0.97, "charge": 0.27}, {"atoms": "Ge2–O1", "group": "OH₂", "length_ang": 2.369, "bond_order": 0.23, "charge": -0.78, "hydrogen_bonds_accepted": 0, "angle_from_the_leaving_atom": 87}, {"atoms": "Ge2–Ge3", "group": "GeH₃", "length_ang": 2.438, "bond_order": 0.97, "charge": 0.26, "angle_from_the_leaving_atom": 122}, {"atoms": "Ge2–F5", "group": "F", "length_ang": 1.914, "bond_order": 0.45, "charge": -0.68, "hydrogen_bonds_accepted": 0, "angle_from_the_leaving_atom": 94}, {"atoms": "Ge2–H11", "group": "H", "length_ang": 1.539, "bond_order": 0.94, "charge": -0.09, "angle_from_the_leaving_atom": 118}]}], "net_reaction": {"about": "That bond's reaction with the neutral reagent, between separate molecules in the continuum with no explicit water, each at 1 mol/L but for water, which is pure. Against eight measured equilibria, ωB97M-V's net reactions are 28 kJ/mol (109%) too favourable for the four in which HF replaces a borate's OH, and 6 (47%) off on average for the rest. Against the NBS tables (Wagman et al., J. Phys. Chem. Ref. Data 11, Suppl. 2, 1982), ωB97M-V in SMD hydrates a lone HF 14 kJ/mol (43%) too weakly, and a water 4 kJ/mol (16%) too strongly, which by itself makes the side with HF too high.", "smiles": "F + [OH][GeH]([GeH3])[GeH3] >> [GeH4] + [OH][GeH]([F])[GeH3]", "free_energy_at_25_C_kJ_per_mol": {"ωB97M-V": -50.6, "PBE0-D3(BJ)": -35.5, "r²SCAN-D4": -49.3, "LC-ωPBE-D3(BJ)": -45.6, "CCSD(T)": -39.9, "ωB97M-V in C-PCM": -47.0}, "energy_without_thermal_terms_by_ωB97M-V_kJ_per_mol": -41.5}, "other_saddles_or_held_points": {"about": "These are the structures' own B3LYP-D4 energies, with no thermal terms, above the reactants' complex. None is on the paths above.", "list": [{"between": ["the reactants' complex", "intermediate 3"], "is_a_saddle": false, "energy_kJ_per_mol": 37.9, "changing_bonds_ang": ["Ge–F 3.37"]}, {"between": ["the reactants' complex", "the products' complex"], "is_a_saddle": true, "energy_kJ_per_mol": 130.1, "changing_bonds_ang": ["Ge–Ge 3.10", "Ge–F 1.87", "Ge–H 2.18", "F–H 0.99"]}]}, "starts_in_the_search": 9520, "series": ["Ge(GeH₃)–GeH₃, with H or OH on the centre, in which what changes is the number of OH groups on the centre", "GeH(GeH₃)(OH)–GeH₃ with each etchant"], "structures_ang": {"the separate cluster": ["O 2.057 -0.289 0.924", "Ge 0.764 0.193 -0.300", "Ge -0.419 -1.825 -1.007", "Ge -0.672 1.883 0.724", "H 1.656 -0.690 1.712", "H 1.636 0.779 -1.431", "H -1.472 -1.474 -2.078", "H 0.562 -2.861 -1.594", "H -1.140 -2.458 0.201", "H -1.389 1.284 1.951", "H 0.155 3.101 1.184", "H -1.737 2.357 -0.285"], "the reactants' complex": ["O 0.380 1.593 -0.301", "Ge 1.875 0.575 -0.634", "Ge 2.182 -1.018 1.193", "Ge 1.621 -0.472 -2.824", "F -1.822 0.636 -1.504", "F -1.912 -1.492 -0.653", "O -0.876 1.369 2.140", "O -1.558 -1.343 2.025", "O -3.110 2.015 0.505", "H -0.405 1.249 -0.791", "H 3.010 1.626 -0.625", "H 1.214 -2.210 1.054", "H 3.626 -1.564 1.156", "H 1.945 -0.348 2.562", "H 0.558 -1.585 -2.765", "H 1.194 0.568 -3.880", "H 2.963 -1.097 -3.257", "H -1.683 -1.440 1.053", "H -0.327 1.468 1.325", "H -1.083 0.407 2.169", "H -0.771 -1.873 2.223", "H -1.870 -0.493 -1.071", "H -2.741 1.560 -0.281", "H -2.412 1.871 1.182"], "saddle 1": ["O 1.053 -0.113 1.550", "Ge 2.074 0.474 0.166", "Ge 1.472 2.561 -0.922", "Ge 0.191 -0.835 -2.015", "F 3.506 1.053 1.209", "F -0.960 1.697 2.088", "O -1.947 0.794 0.110", "O -0.251 -2.489 1.183", "O -2.823 -1.609 0.912", "H -2.350 -0.077 0.393", "H 2.771 -0.750 -0.439", "H -0.023 2.837 -0.717", "H 1.784 2.406 -2.420", "H 2.305 3.722 -0.334", "H -1.099 -0.915 -2.948", "H 0.244 -2.392 -1.660", "H 1.269 -0.889 -3.184", "H -1.194 0.532 -0.473", "H -1.412 1.328 1.219", "H 0.398 0.560 1.833", "H -0.060 -2.682 0.248", "H 0.229 -1.637 1.342", "H -1.921 -1.992 1.079", "H -3.255 -1.584 1.780"], "intermediate 1": ["O 0.028 0.320 2.050", "Ge 1.308 1.012 0.985", "Ge 0.413 2.388 -0.821", "Ge 1.681 -1.356 -2.125", "F 2.107 2.188 2.116", "F -2.820 -0.286 -0.713", "O -2.379 1.365 1.375", "O -0.489 -2.329 1.899", "O -1.247 -2.056 -0.666", "H -2.580 0.818 0.581", "H 2.375 -0.079 0.841", "H 1.590 2.983 -1.607", "H -0.406 3.509 -0.155", "H -0.481 1.534 -1.727", "H 2.332 0.102 -2.220", "H 2.021 -1.755 -3.639", "H 2.992 -2.040 -1.511", "H -2.092 -1.080 -0.696", "H -2.236 2.261 1.032", "H -0.858 0.732 1.864", "H 0.337 -2.829 1.981", "H -0.232 -1.377 2.019", "H -0.394 -1.808 -1.143", "H -0.970 -2.219 0.280"], "saddle 2": ["O 0.983 0.049 1.377", "Ge 2.348 0.552 0.330", "Ge 1.939 2.564 -0.991", "Ge -0.597 -0.685 -2.092", "F 3.601 1.021 1.565", "F -0.897 1.725 1.574", "O -2.434 0.478 0.130", "O -0.083 -2.426 1.126", "O -2.737 -1.855 1.451", "H -2.637 -0.353 0.646", "H 2.949 -0.738 -0.247", "H 0.435 2.689 -1.268", "H 2.723 2.446 -2.307", "H 2.440 3.773 -0.181", "H -0.921 -0.623 -3.636", "H -0.332 -2.240 -1.950", "H 0.904 -0.193 -2.131", "H -1.729 0.064 -0.786", "H -1.798 1.036 0.744", "H 0.258 0.751 1.470", "H -0.041 -2.631 0.177", "H 0.330 -1.526 1.201", "H -1.780 -2.115 1.396", "H -2.922 -1.763 2.398"], "the products' complex": ["O 1.875 0.625 -0.688", "Ge 1.761 -1.126 -0.142", "Ge -0.481 -2.045 0.091", "Ge -1.674 2.188 1.259", "F 1.943 -1.635 -2.007", "F 1.704 -0.431 1.721", "O -0.127 1.535 -2.316", "O -0.098 -0.571 3.676", "O -0.027 -0.898 -3.713", "H 1.827 1.185 0.105", "H 3.110 -1.790 0.179", "H -1.479 -0.880 0.226", "H -0.561 -2.913 1.362", "H -0.867 -2.903 -1.128", "H -2.286 1.168 2.236", "H -2.292 1.981 -0.136", "H -1.990 3.613 1.747", "H -0.153 1.992 1.184", "H -0.916 1.617 -1.758", "H 0.583 1.220 -1.700", "H -0.899 -0.148 3.332", "H 0.545 -0.519 2.929", "H -0.187 -0.013 -3.318", "H 0.689 -1.254 -3.142"], "held point 1": ["O -0.862 0.449 -2.693", "Ge -0.645 0.004 -0.877", "Ge -1.285 -2.347 -0.732", "Ge -2.040 1.582 0.359", "F -0.300 2.712 -3.401", "F 0.262 -0.733 2.280", "O 1.351 1.562 2.199", "O 2.075 -2.096 1.130", "O 3.534 0.306 0.935", "H -1.747 0.218 -3.018", "H 0.864 0.267 -0.743", "H -2.373 -2.622 -1.790", "H -0.075 -3.261 -1.011", "H -1.849 -2.666 0.663", "H -2.548 0.949 1.667", "H -1.248 2.862 0.696", "H -3.250 1.962 -0.518", "H -0.542 1.781 -3.106", "H 0.823 2.119 1.608", "H 0.868 0.675 2.230", "H 1.316 -1.592 1.568", "H 1.719 -2.405 0.284", "H 3.120 -0.586 0.923", "H 2.833 0.862 1.346"], "intermediate 2": ["O -2.018 0.089 -2.620", "Ge -1.148 -0.446 -0.885", "Ge -2.630 0.828 0.567", "Ge 1.068 0.432 -1.393", "F -1.089 -0.892 -4.560", "F -0.291 -1.234 0.957", "O 2.179 -2.266 1.136", "O 0.450 0.452 2.811", "O 3.126 0.212 2.249", "H -1.507 -0.433 -3.677", "H -1.459 -1.919 -1.189", "H -3.732 1.543 -0.245", "H -3.303 -0.087 1.611", "H -1.819 1.901 1.324", "H 2.053 -0.692 -1.776", "H 0.985 1.421 -2.577", "H 1.645 1.184 -0.177", "H -2.024 1.052 -2.737", "H 2.639 -1.482 1.504", "H 1.253 -1.946 1.025", "H 0.029 1.300 2.605", "H 0.117 -0.170 2.109", "H 2.180 0.396 2.475", "H 3.294 0.755 1.463"], "saddle 3": ["O 0.441 1.162 1.532", "Ge 1.803 0.799 0.388", "Ge 1.811 -1.492 -0.439", "Ge 0.350 1.275 -2.605", "F 3.075 0.745 1.707", "F -2.018 2.127 0.761", "O -2.207 0.248 -0.688", "O -0.392 -1.127 2.738", "O -2.152 -1.948 0.841", "H -2.156 -0.595 -0.150", "H 2.242 2.067 -0.360", "H 0.367 -2.001 -0.532", "H 2.614 -2.364 0.550", "H 2.485 -1.517 -1.819", "H -0.358 0.943 -3.999", "H 1.844 1.159 -3.142", "H 0.247 2.861 -2.742", "H -1.352 0.322 -1.189", "H -2.148 1.293 0.130", "H -0.350 1.592 1.144", "H -0.096 -0.260 2.358", "H -0.809 -0.907 3.585", "H -1.723 -2.677 0.367", "H -1.516 -1.705 1.564"], "intermediate 3": ["O 0.319 1.517 0.032", "Ge 1.598 -0.045 1.272", "Ge -0.371 -1.457 1.544", "Ge 3.054 -0.202 -0.675", "F 2.702 -1.161 2.367", "F -0.772 0.487 -2.059", "O -2.114 1.985 1.286", "O -3.101 0.885 -1.023", "O 0.010 -1.988 -2.207", "H -0.062 1.114 -0.804", "H 1.733 1.186 2.187", "H 0.027 -2.913 1.218", "H -1.549 -1.053 0.644", "H -0.830 -1.412 3.018", "H 3.199 -1.686 -1.070", "H 2.522 0.585 -1.886", "H 4.457 0.331 -0.311", "H -0.477 1.767 0.557", "H -2.392 2.913 1.320", "H -2.566 1.609 0.487", "H -3.498 0.018 -0.851", "H -2.221 0.687 -1.463", "H -0.276 -1.037 -2.127", "H 0.608 -2.131 -1.459"]}, "run_times": ["search by a learned potential (OrbMol-v2) plus a model of solvation (24 atoms): 788 s on 32 vCPUs (AMD EPYC).", "convergence of saddles, with the descents to their ends, by B3LYP-D4 in C-PCM water, in PySCF, 12 runs (24 atoms): 65 to 5,481 s each on 8 vCPUs (AMD EPYC, Intel Xeon).", "relaxation of the lowest candidates by B3LYP-D4 in C-PCM water, in PySCF, 6 runs (24 atoms): 120 to 559 s each on 8 vCPUs (AMD EPYC).", "vibrations by B3LYP-D4 in C-PCM water, in PySCF, 10 runs (12 to 24 atoms): 214 to 1,106 s each on 16 vCPUs (AMD EPYC, Intel Xeon).", "search by a learned potential (OrbMol-v2) plus a model of solvation, 2 runs (12 atoms): 18 to 333 s each on 16 vCPUs (AMD EPYC).", "relaxation of the lowest candidates by B3LYP-D4 in C-PCM water, in PySCF, 5 runs (2 to 12 atoms): 12 to 105 s each on 4 vCPUs (AMD EPYC).", "vibrations by B3LYP-D4 in C-PCM water, in PySCF, 4 runs (2 to 12 atoms): 7 to 189 s each on 4 vCPUs (AMD EPYC).", "search by a learned potential (OrbMol-v2) plus a model of solvation, 3 runs (2 to 9 atoms): 11 to 45 s each on 4 vCPUs (AMD EPYC).", "def2-TZVPD single points in PySCF, in four functionals in SMD water, and in ωB97M-V also in C-PCM and a vacuum, 14 runs (2 to 24 atoms): 11 to 1,151 s each on 4 vCPUs (AMD EPYC, Intel Xeon)."]}